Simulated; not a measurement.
{"formula": "CsNaHg2F8", "space_group": "P-1", "property": "electric field gradients and quadrupole couplings", "method": {"name": "r²SCAN", "program": "dft", "known_error": "These runs use the DFT code's usual PAW data, as the ground state did."}, "notes": ["The gradients are for atoms at rest. Vzz is the tensor's principal value of largest size. A coupling is the size of eQVzz/h, for the isotope's tabulated quadrupole moment Q (Stone, IAEA, INDC(NDS)-0833, 2021). A site's number counts its element's sites in the structure's order.", "Spin–orbit coupling is left out, which can move the gradients at and beside Hg. In our tests it moved some heavy elements' by next to nothing, and Bi's in Bi₂Se₃ by over half.", "We haven't compared a gradient at Hg with measurement, so the known error doesn't cover it.", "The gradients are those of the magnetic state, whose order, uneven filling of the orbitals or slight distortion can give a site a gradient or an asymmetry that the structure's symmetry forbids. Where it makes a site's atoms differ, the largest is given. An NQR line leaves out the hyperfine field of that order, which would split it.", "The remaining notes are on the crystal's structure and ground state.", "r²SCAN can choose the wrong magnetic order, or give one to a crystal that really has none."], "caution": "Some of these results are doubtful; see the notes after them.", "values": {"sites": {"Cs": {"Vzz_1e21_V_per_m2": -10.3, "asymmetry": 0.5, "isotope": "133Cs", "quadrupole_coupling_size_MHz": 0.856, "highest_NQR_line_MHz": 0.179}, "Na": {"Vzz_1e21_V_per_m2": 0.38, "asymmetry": 0.89, "isotope": "23Na", "quadrupole_coupling_size_MHz": 0.964, "highest_NQR_line_MHz": 0.542}, "Hg": {"Vzz_1e21_V_per_m2": 22.8, "asymmetry": 0.28, "Vzz_axis": "at 85° to its shortest bond (to F)", "isotope": "201Hg", "quadrupole_coupling_size_MHz": 213, "highest_NQR_line_MHz": 108}, "F1": {"Vzz_1e21_V_per_m2": 19.1, "asymmetry": 0.12}, "F2": {"Vzz_1e21_V_per_m2": 18.0, "asymmetry": 0.04}, "F3": {"Vzz_1e21_V_per_m2": 17.0, "asymmetry": 0.1}, "F4": {"Vzz_1e21_V_per_m2": 20.2, "asymmetry": 0.03}}}, "structure": {"cell": {"a": 3.959, "b": 5.479, "c": 9.863, "alpha": 93.96, "beta": 88.46, "gamma": 96.65}, "sites": [["Cs", "1a", 0, 0, 0], ["Na", "1b", 0, 0, 0.5], ["Hg", "2i", 0.5073, 0.5187, 0.3049], ["F", "2i", 0.0663, 0.284, 0.3248], ["F", "2i", 0.0628, 0.2371, 0.7263], ["F", "2i", 0.4484, 0.7414, 0.4797], ["F", "2i", 0.4391, 0.6487, 0.8843]], "relaxed_in": "r²SCAN", "starting_structure": "a calculated one from the Alexandria database"}, "ground_state": {"method": "r²SCAN", "program": "dft", "energy_above_hull_meV_per_atom": 36, "magnetic_order": "antiferromagnetic"}, "notes_on_the_results": {"notes": ["Where the asymmetry is near 1, Vzz's sign and axis say little.", "The remaining notes are on the crystal's structure and ground state.", "At its size, the gap in r²SCAN is typically 20 to 40% too narrow, by our tests, and can be under half the real one."]}, "run_times": {"this_property": ["r²SCAN single point with electric field gradients (12 atoms, 192 k-points, spin-polarised): 2.2 min on 4 vCPUs (Intel Xeon)."]}}